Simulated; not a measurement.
{"formula": "Eu3Bi2S4F4", "space_group": "I4/mmm", "property": "relaxed structure and formation energy", "method": {"name": "r²SCAN+rVV10", "program": "our DFT code", "known_error": "On compounds with a large volume per atom in our tests, it missed measured formation enthalpies by 0.06 eV per atom and volumes by 1.7% on average. Its competing phases and elements may have used any of our builds. Put on one zero, their energies agreed within 0.13 meV per atom in nine of ten, but about one magnetic run in fifty ended in another state."}, "notes": ["The values with spin–orbit coupling rest on a further run, with no atom moved and the spins started along c. All the others leave it out. In our tests on six compounds, our DFT code and VASP differed by 0.01 eV per atom on average in the coupling's effect on the formation energy.", "The hull is built from a list of measured and predicted phases of these elements, in the same method. Most of those were relaxed by a learned potential and then loosely by DFT, which in a few left the potential's cell as it was.", "Without spin–orbit coupling, which lowers free atoms of Tl, Pb, Bi and Po, the cohesive energy is too high.", "The states at the Fermi level are averaged over about 0.1 eV.", "A label such as Eu1 counts that element's sites, in the structure's order.", "Our list of phases has no other structure of this formula, so none was compared.", "r²SCAN puts Eu's filled 4f levels too high, which narrows the gap of a compound of divalent Eu or closes it, and its volume can be 5% too small."], "caution": "Some of these results are doubtful; see the notes after them.", "values": {"formation_energy_eV_per_atom": -2.538, "energy_above_hull_meV_per_atom": 16, "cohesive_energy_eV_per_atom": 4.7, "band_gap_eV": 0.0, "states_at_fermi_level_per_eV_per_atom": 1.09, "unenhanced_sommerfeld_coefficient_mJ_per_K2_per_mol_of_atoms": 2.57, "density_g_per_cm3": 6.83, "volume_Å3_per_atom": 20.15, "magnetic_order": "ferromagnetic", "kind_of_order_is_decided_in_this_method": false, "net_moment_μB_per_formula_unit": 20.35, "formation_energy_with_spin_orbit_eV_per_atom": -2.519, "band_gap_with_spin_orbit_eV": 0.0, "states_at_fermi_level_with_spin_orbit_per_eV_per_atom": 1.27, "dimensions_of_bonding": 3, "is_polar": false, "nearest_neighbours_Å": {"Eu–F": 2.44, "Bi–S": 2.56}, "neighbours": {"Eu1": "8 F at 2.44 Å [EuF₈ cube]", "Eu2": "4 F at 2.57 Å and 5 S (4 at 2.99 and 1 at 3.43 Å)", "Bi": "6 S (1 at 2.56, 4 at 2.86 and 1 at 3.24 Å)", "S1": "1 Bi at 2.56 Å and 4 Eu at 2.99 Å", "S2": "5 Bi (4 at 2.86 and 1 at 3.24 Å) and 1 Eu at 3.43 Å", "F": "4 Eu (2 at 2.44 and 2 at 2.57 Å)"}, "lowest_mixture_of_other_formulas": [{"formula": "EuBiS2F", "space_group": "P4/nmm", "share_of_atoms": 0.615, "formation_energy_eV_per_atom": -2.032, "structure_is_from": "our own calculations"}, {"formula": "Eu5F12", "space_group": "I4/m", "share_of_atoms": 0.262, "formation_energy_eV_per_atom": -4.292, "structure_is_from": "our own calculations"}, {"formula": "Eu2BiS4", "space_group": "Pnma", "share_of_atoms": 0.108, "formation_energy_eV_per_atom": -1.678, "structure_is_from": "the Materials Project"}, {"formula": "Bi", "share_of_atoms": 0.015}], "energy_above_that_mixture_meV_per_atom": 16}, "measured": ["Measured: saturation moment per atom 1.291 μB (polycrystal, saturation value of a Brillouin fit to M(H) at 5 K)."], "structure": {"cell": {"a": 4.044, "c": 32.041}, "sites": [["Eu", "2a", 0, 0, 0], ["Eu", "4e", 0, 0, 0.4076], ["Bi", "4e", 0, 0, 0.1994], ["S", "4e", 0, 0, 0.1194], ["S", "4e", 0, 0, 0.3005], ["F", "8g", 0, 0.5, 0.0427]], "relaxed_in": "r²SCAN+rVV10", "before_relaxation": {"source": "a calculated one from the Open Quantum Materials Database", "space_group": "I4/mmm", "cell": {"a": 3.962, "c": 32.742}, "sites": [["Eu", "2a", 0, 0, 0], ["Eu", "4e", 0, 0, 0.4165], ["Bi", "4e", 0, 0, 0.1945], ["S", "4e", 0, 0, 0.1184], ["S", "4e", 0, 0, 0.2963], ["F", "8g", 0, 0.5, 0.0418]]}}, "notes_on_the_results": {"notes": ["DFT reaches this structure both by itself and after a learned potential has taken the relaxation's first steps. No distortion of lower symmetry was looked for, except any that an order of spins or orbitals brings, so the crystal may be unstable against one.", "Through its 8 F, Eu1 shares edges with 12 Eu. Through its 5 S and 4 F, Eu2 shares faces with 4 Eu, edges with 4 Eu and 4 Bi, and corners with 4 Eu and 1 Bi. Through its 6 S, Bi shares edges with 4 Eu and 8 Bi, and corners with 1 Eu and 4 Bi (Bi–S–Bi 180°).", "The formation energy is relative to distorted bcc Eu (antiferromagnetic in r²SCAN+rVV10), rhombohedral Bi, orthorhombic S₈ and F₂ molecules.", "The magnetic order is undecided, since the lowest states are too close to rank with confidence.", "Spin–orbit coupling's change in the states at the Fermi level is so large that it may come from a sharp peak in the density of states, and is then unreliable.", "r²SCAN+rVV10 can choose the wrong magnetic order in a metal."]}, "run_times": {"relaxation_and_ground_state": ["Our DFT code, r²SCAN+rVV10 single point, 9 runs (13 atoms, spin-polarised): from 11 s to 31 s (both of those: 144 k-points, light settings) on 4 vCPUs (AMD EPYC), summing to 3.0 min.", "Our DFT code, r²SCAN+rVV10 single point, 7 runs (spin-polarised, light settings): from 10 s (13 atoms, 200 k-points) to 31 s (26 atoms, 100 k-points) on 16 vCPUs (AMD EPYC), summing to 2.1 min.", "Our DFT code, r²SCAN+rVV10 relaxation, 5 runs (spin-polarised): from 21 s (13 atoms, 81 k-points, 7 steps) to 43 s (13 atoms, 324 k-points, 4 steps) on 16 vCPUs (AMD EPYC), summing to 2.7 min.", "Our DFT code, r²SCAN+rVV10 single point (13 atoms, 49 k-points, spin-polarised, light settings): 42 s on 4 vCPUs (AMD EPYC).", "Our DFT code, r²SCAN+rVV10 single point with band energies (13 atoms, 324 k-points, bands at 103 k-points, spin-polarised): 34 s on 16 vCPUs (AMD EPYC).", "Our DFT code, r²SCAN+rVV10 single point with density of states (13 atoms, 81 k-points, 648-point k-mesh for the density of states, spin-polarised): 15 s on 16 vCPUs (AMD EPYC).", "Our DFT code, r²SCAN+rVV10+SOC single point with density of states (13 atoms, 81 k-points, 648-point k-mesh for the density of states): 15 min on 16 vCPUs (AMD EPYC).", "Together these used 5.8 vCPU-hours."]}}